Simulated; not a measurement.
{"formula": "YTaIr2Sb2", "space_group": "Pmn2_1", "property": "band gap under pressure", "method": {"name": "r²SCAN, from cells of slightly less and more volume with the shape and atoms relaxed, at 0 K", "program": "dft", "known_error": "In our tests of r²SCAN on nine mostly stiff crystals without moments, the gap's dE/d ln V was on average 1.0 eV from the measured one and its dE/dP 7 meV per GPa, though a soft crystal's error per GPa can be many times that."}, "notes": ["The slopes leave out spin–orbit coupling, which can change them.", "The remaining notes are on the crystal's structure and ground state.", "With spin–orbit coupling a gap in r²SCAN is usually too narrow, so it needn't be nearer the real one than the gap without."], "caution": "Some of these results are doubtful; see the notes after them.", "structure": {"cell": {"a": 4.49, "b": 9.041, "c": 6.354}, "sites": [["Y", "2a", 0, 0.1239, 0], ["Ta", "2a", 0, 0.6187, 0.0126], ["Ir", "2a", 0, 0.3914, 0.2748], ["Ir", "2a", 0, 0.8486, 0.2312], ["Sb", "2a", 0, 0.1287, 0.4956], ["Sb", "2a", 0, 0.627, 0.5206]], "relaxed_in": "r²SCAN", "starting_structure": "a calculated one from the Open Quantum Materials Database"}, "values": {"gap_slope_with_pressure_meV_per_GPa": -3.7, "gap_slope_with_log_volume_eV": 0.53, "least_direct_gap_slope_with_log_volume_eV": null, "hydrostatic_bulk_modulus_GPa": 144}, "ground_state": {"method": "r²SCAN", "program": "dft", "energy_above_hull_meV_per_atom": 16, "band_gap_eV": 1.04, "band_gap_with_spin_orbit_eV": 0.87, "magnetic_order": "none"}, "notes_on_the_results": {"notes": ["With 2% less and more volume (steps of 0.02 in ln V), and the shape and atoms relaxed, the pressure changes by +3.02 and −2.72 GPa, which is a bulk modulus of 144 GPa. Each 1% of volume changes a by 0.29%, b by 0.39% and c by 0.32%.", "The r²SCAN gap changes by −12 meV when squeezed and by +9 meV when stretched, so dE/d ln V is 0.53 eV and dE/dP is −3.7 meV per GPa.", "The least direct gap changes by +59 meV when squeezed and by −95 meV when stretched. Those make no single slope. The squeezed side alone gives a dE/d ln V of −2.96 eV and the stretched side −4.74, and neither counts as a result.", "A slope of under 1 eV in the volume is within the method's error, so even its sign is unsure.", "The remaining notes are on the crystal's structure and ground state.", "Without spin–orbit coupling, a narrow gap in r²SCAN of a compound of Sb, Te, Hg or Tl can be too wide as well as too narrow."]}, "run_times": {"this_property": ["r²SCAN relaxation in a fixed cell, 6 runs (12 atoms, 140 k-points): from 9 s (3 steps) to 51 s (5 steps) on 16 vCPUs, summing to 2.6 min.", "r²SCAN single point with band energies, 3 runs (12 atoms, 36 k-points, bands at 38 k-points): 40 s each on 4 vCPUs (Intel Xeon), summing to 2.0 min.", "Together these used 50 vCPU-minutes."]}}